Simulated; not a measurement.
{"material": "amorphous Si₆₈Al₂₆Ca₆ oxynitride with 45% N", "nominal_atomic_percent": {"Al": 10.49, "Ca": 2.42, "N": 26.84, "O": 32.8, "Si": 27.45}, "how_its_cells_were_made": "The learned potential PET-MAD-S 1.6 cooled 6 melts of about 98 atoms (starting temperature 4000 to 4400 K) at 87 to 97 K/ps, with its pressure corrected to DFT's, to 45% of their starting temperature, and then to 300 K in a few ps. VASP, in r²SCAN+rVV10 without spin, then relaxed each glass's atoms and volume at 0 K. Springs kept the hot anions from pairing. So fast a quench leaves more disorder than a real glass has, and the composition may really crystallise or unmix.", "cell": "Number 2 of 6. One cell's values scatter about the glass's.", "atoms_in_the_cell": {"Al": 11, "Ca": 3, "N": 27, "O": 33, "Si": 27}, "structure": {"method": "A learned potential's quench, last relaxed in r²SCAN+rVV10 by our DFT code.", "cubic_cell_side_angstrom": 10.612, "positions_angstrom": {"Al": [[5.63, 4.51, 6.13], [1.57, 0.66, 4.62], [0.92, 5.29, 9.67], [9.12, 3.47, 9.57], [7.04, 4.2, 3.94], [5.78, 7.26, 5.67], [2.72, 3.14, 6.45], [8.79, 0.6, 8.26], [2.63, 8.6, 3.89], [4.91, 5.25, 3.08], [3.44, 0.87, 0.07]], "Ca": [[1.88, 3.37, 1.32], [3.69, 7.16, 9.18], [1.44, 6.79, 6.84]], "N": [[5.0, 0.81, 9.69], [8.35, 9.68, 1.57], [9.29, 9.3, 4.82], [4.87, 8.86, 5.58], [0.27, 3.56, 9.95], [6.57, 4.33, 7.71], [1.2, 2.66, 7.46], [3.11, 5.61, 2.91], [7.11, 3.21, 5.51], [10.61, 0.92, 5.63], [2.64, 2.1, 4.68], [2.9, 9.83, 0.66], [5.87, 5.65, 4.65], [4.16, 9.25, 3.06], [8.7, 4.46, 3.27], [5.81, 9.21, 0.62], [0.98, 0.07, 2.78], [6.91, 9.79, 3.76], [8.84, 1.07, 3.39], [6.47, 1.13, 1.55], [7.95, 0.25, 9.87], [5.29, 3.32, 3.17], [0.47, 5.2, 3.56], [7.98, 4.67, 10.43], [5.32, 1.01, 4.7], [8.93, 2.53, 7.75], [9.95, 6.24, 9.32]], "O": [[2.22, 4.81, 5.65], [7.49, 7.85, 5.57], [2.91, 8.33, 7.47], [8.72, 9.61, 7.54], [2.07, 7.18, 4.71], [1.7, 8.06, 2.24], [3.79, 1.92, 1.49], [9.79, 6.18, 1.36], [9.83, 1.26, 0.97], [4.4, 3.45, 5.65], [3.79, 2.67, 7.91], [1.78, 5.73, 0.6], [9.0, 5.01, 7.0], [3.84, 7.39, 0.98], [7.83, 7.39, 0.15], [5.59, 5.81, 9.76], [2.1, 1.77, 10.09], [0.28, 2.67, 2.89], [7.94, 0.75, 5.89], [10.43, 0.9, 9.01], [9.8, 7.4, 6.84], [5.61, 3.39, 0.37], [7.11, 7.62, 2.68], [3.78, 0.18, 7.31], [9.23, 7.2, 3.73], [2.16, 5.75, 8.58], [0.11, 9.53, 0.39], [10.08, 3.42, 5.41], [5.22, 6.47, 7.22], [7.58, 6.86, 8.19], [6.1, 1.42, 7.33], [2.4, 9.78, 5.24], [5.99, 5.51, 1.73]], "Si": [[7.54, 0.24, 2.59], [7.95, 3.72, 6.96], [10.15, 3.79, 3.86], [4.65, 1.34, 8.1], [6.31, 5.85, 8.3], [8.88, 6.16, 0.03], [5.29, 9.89, 4.23], [10.45, 2.34, 6.58], [9.1, 6.36, 7.89], [6.55, 1.56, 5.78], [5.34, 2.42, 1.67], [8.85, 8.64, 6.3], [9.19, 0.35, 4.92], [0.9, 2.17, 9.08], [3.53, 9.43, 6.5], [2.55, 6.64, 1.66], [7.22, 8.4, 1.26], [6.35, 0.22, 10.58], [10.3, 1.18, 2.51], [4.27, 2.37, 4.4], [4.25, 9.01, 1.36], [6.33, 4.83, 0.31], [1.99, 5.59, 4.25], [1.37, 9.63, 1.43], [9.29, 10.45, 0.32], [9.61, 5.9, 2.94], [8.04, 8.37, 3.91]]}}, "density": {"method": "The volume that VASP's r²SCAN+rVV10 gave after the learned potential's quench.", "known_error": "It was 4% from the measured density (root mean square) in 45 oxide glasses and dense films.", "g_per_cm3": 2.89}, "thermal_conductivity": {"method": "Calculated by the harmonic theory of Allen and Feldman, in r²SCAN+rVV10 without spin, by our plane-wave PAW DFT code. That relaxed the cell's atoms again at its volume, to 0.003 eV/Å, and found its force constants by perturbation theory, at 500 eV and Γ. They were interpolated to 4×4×4 wavevectors, with the long-ranged forces of the Born charges. A mode's diffusivity sums its couplings to the others by the heat flux, and we gave that sum's delta function a Gaussian's standard deviation of 1.6 meV, which is four spacings of the lower half of the modes. The modes have Bose–Einstein statistics, and the structure is frozen at every temperature. Anharmonicity, the long free paths of sound waves, any electrons' heat and a film's interfaces are left out.", "known_error": "It usually reads low, and it failed its check on films. For about 55 bulk oxide glasses at room temperature, it gave a median 0.8 of the measured value, and 0.65 to 1.1 for eight in ten. About a quarter of those were measured as diffusivities, which we multiplied by our own heat capacities. For 19 oxide and nitride films the median was 0.8 too, but that range was 0.5 to 1.6, and it predicted the changes between one laboratory's films no better than assuming none. In–Zn and In–Ga–Zn oxides read 0.45 to 0.75, and no oxide of Hf or Zr could be checked. Other temperatures are nearly unchecked, and the cold values can be much lower still, as Si₃N₄'s was at 100 K.", "at_300_k_w_per_m_k": 1.14, "along_x_y_and_z_at_300_k_w_per_m_k": [1.15, 1.13, 1.15], "by_temperature_w_per_m_k": {"100 K": 0.455, "150 K": 0.707, "200 K": 0.897, "250 K": 1.04, "300 K": 1.14, "400 K": 1.29, "500 K": 1.38, "600 K": 1.43}}, "dielectric_response": {"method": "Perturbation theory in r²SCAN+rVV10 by our DFT code, on a shifted 2×2×2 mesh, with the ions' part from the harmonic modes at Γ. One soft mode can dominate that part in a cell.", "known_error": "These weren't themselves checked against measurements. In 356 oxide cells both constants were a median 2% above those of a method in VASP, whose static constant erred by about 25% against measured oxides. That one was 1.6 to 1.8 times too high for five of nine films with much La or Zr, and only 0.4 to 0.6 of the four highest measured constants, those of Nb₂O₅, SrTa₂O₆, LaLuO₃ and a bismuth borate.", "electronic_dielectric_constant": 3.21, "static_dielectric_constant": 8.01, "mean_born_charges_e": {"Al": 2.73, "Ca": 2.48, "N": -2.24, "O": -1.91, "Si": 3.18}}, "run_times": ["r²SCAN+rVV10 relaxation, perturbation theory with a field and Allen–Feldman sums in our DFT code (101 atoms): 379 s on 16 vCPUs (AMD EPYC)."]}